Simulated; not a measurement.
{"formula": "Rb2TeO3", "space_group": "C2/m", "property": "band gap under pressure", "method": {"name": "r²SCAN, from cells of slightly less and more volume with the shape and atoms relaxed, at 0 K", "program": "dft", "known_error": "In our tests of r²SCAN on nine mostly stiff crystals without moments, the gap's dE/d ln V was on average 1.0 eV from the measured one and its dE/dP 7 meV per GPa, though a soft crystal's error per GPa can be many times that."}, "notes": ["The slopes leave out spin–orbit coupling, which can change them.", "The remaining notes are on the crystal's structure and ground state.", "A real form can lie above another if it is made at high pressure or temperature. DFT can also misrank two forms, as r²SCAN puts rutile above anatase, and hcp Co above bcc.", "The gap in r²SCAN is typically 20 to 30% too narrow, by our tests."], "caution": "Some of these results are doubtful; see the notes after them.", "values": {"gap_slope_with_pressure_meV_per_GPa": -22.1, "gap_slope_with_log_volume_eV": 0.5, "least_direct_gap_slope_with_log_volume_eV": 0.19, "hydrostatic_bulk_modulus_GPa": 22.5}, "structure": {"cell": {"a": 11.636, "b": 6.448, "c": 7.506, "beta": 93.78}, "sites": [["Rb", "2a", 0, 0, 0], ["Rb", "2c", 0, 0, 0.5], ["Rb", "4i", 0.3187, 0, 0.3663], ["Te", "4i", 0.3353, 0, 0.8452], ["O", "4i", 0.1822, 0, 0.7594], ["O", "8j", 0.1095, 0.2775, 0.2812]], "relaxed_in": "r²SCAN", "starting_structure": "a calculated one from the Materials Project"}, "ground_state": {"method": "r²SCAN", "program": "dft", "energy_above_hull_meV_per_atom": 11, "band_gap_eV": 3.96, "band_gap_with_spin_orbit_eV": 3.96, "magnetic_order": "none"}, "notes_on_the_results": {"notes": ["With 2% less and more volume (steps of 0.02 in ln V), and the shape and atoms relaxed, the pressure changes by +0.48 and −0.42 GPa, which is a bulk modulus of 22.5 GPa. Each 1% of volume changes a by 0.44%, b by 0.20% and c by 0.34%, and the angles too.", "The r²SCAN gap changes by −10 meV when squeezed and by +9 meV when stretched, so dE/d ln V is 0.50 eV and dE/dP is −22.1 meV per GPa.", "The least direct gap changes by −4 meV when squeezed and by +3 meV when stretched, so its dE/d ln V is 0.19 eV and its dE/dP is −8.6 meV per GPa.", "A small strain leads to a lower energy, so the structure may be unstable, and these results are for it with its symmetry kept.", "A slope of under 1 eV in the volume is within the method's error, so even its sign is unsure.", "The remaining notes are on the crystal's structure and ground state.", "The crystal lies 11 meV per atom above another structure of this formula, one built by analogy with a form of K₂TeO₃, in space group P-3."]}, "run_times": {"this_property": ["r²SCAN relaxation in a fixed cell, 9 runs (12 atoms, 144 k-points): from 13 s to 25 s (both of those: 3 steps) on 16 vCPUs, summing to 2.5 min.", "r²SCAN single point with band energies, 3 runs (12 atoms, 36 k-points, bands at 53 k-points): 24 to 25 s each on 4 vCPUs (AMD EPYC), summing to 73 s.", "Together these used 45 vCPU-minutes."]}}